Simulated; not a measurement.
{"formula": "Au3SnSb3", "space_group": "P-1", "property": "plasma frequency and Fermi velocity", "method": {"name": "r²SCAN+rVV10", "program": "The DFT code and BoltzTraP2 26.3.1", "known_error": "In our tests on 28 metals, its plasma frequencies missed the measured ones by 13% in the median and were mostly too high, most of all in the magnets Fe and FeSn, at 1.7 and 2.6 times the measured."}, "notes": ["BoltzTraP2 interpolated the bands from 6536 irreducible k-points. The sums over the Fermi surface are at 300 K, without spin–orbit coupling. The plasma frequency is Drude's, unscreened. All electrons are taken to have one mean free path λ, which isn't calculated. Correlations that make electrons heavier are left out."], "values": {"plasma_frequency_eV": 3.33, "rms_fermi_velocity_1e5_m_per_s": 5.16, "resistivity_times_mean_free_path_1e-16_ohm_m2": 25.1, "lowest_plasma_frequency_eV": 3.01, "highest_plasma_frequency_eV": 3.66, "resistivity_times_mean_free_path_along_best_axis_1e-16_ohm_m2": 20.9, "resistivity_times_mean_free_path_along_worst_axis_1e-16_ohm_m2": 29.5}, "structure": {"cell": {"a": 6.964, "b": 7.706, "c": 8.336, "alpha": 117.25, "beta": 97.4, "gamma": 108.56}, "sites": [["Au", "2i", 0.1898, 0.1553, 0.3845], ["Au", "2i", 0.2147, 0.861, 0.8057], ["Au", "2i", 0.3061, 0.5085, 0.0886], ["Sn", "2i", 0.4381, 0.2455, 0.172], ["Sb", "2i", 0.127, 0.7723, 0.0789], ["Sb", "2i", 0.1956, 0.5333, 0.4335], ["Sb", "2i", 0.2775, 0.1752, 0.7198]], "relaxed_in": "r²SCAN+rVV10", "starting_structure": "a calculated one from the Alexandria database"}, "ground_state": {"method": "r²SCAN+rVV10", "program": "dft", "energy_above_hull_meV_per_atom": 134, "magnetic_order": "none"}, "notes_on_the_results": {"notes": ["The plasma frequency is 3.66 eV at 20° from [10−1], 3.30 at 19° from the normal to the ac plane and 3.01 at 19° from [101], with a root mean square of 3.33. On their own k-mesh, these sums have 0.41 states per eV and atom at the Fermi level.", "The resistivity times λ is 20.9 × 10⁻¹⁶ Ω m² at 23° from [10−1], 26.3 at 22° from the normal to the ac plane and 29.5 at 18° from [101], with a harmonic mean of 25.1."]}, "run_times": {"this_property": ["r²SCAN+rVV10 single point with band energies, 16 runs (14 atoms, 150 k-points): from 40 s (bands at 320 k-points) to 3.1 min (bands at 1,089 k-points) on 16 vCPUs (Intel Xeon), summing to 23 min.", "BoltzTraP2, band interpolation and Boltzmann transport, 4 runs (14 atoms): from 6 s (5 bands, 122 irreducible k-points) to 40 s (6 bands, 2,402 irreducible k-points) on 4 vCPUs (AMD EPYC), summing to 70 s.", "BoltzTraP2, band interpolation and Boltzmann transport (14 atoms, 6 bands, 6,536 irreducible k-points): 89 s on 32 vCPUs (AMD EPYC).", "Together these used 7.1 vCPU-hours."]}}